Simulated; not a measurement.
{"formula": "Zr2Fe12P7", "space_group": "P-6", "property": "electric field gradients and quadrupole couplings", "method": {"name": "r²SCAN", "program": "dft", "known_error": "In our tests on 74 crystals, none a known magnet or with a U, 83 quadrupole couplings lay typically 10% from the measured ones, but small ones can be far off, and in four salts with nearly degenerate d orbitals Fe's Mössbauer splittings were mostly 1.6 to 3 times too large."}, "notes": ["The gradients are for atoms at rest. Vzz is the tensor's principal value of largest size. A coupling is the size of eQVzz/h, for the isotope's tabulated quadrupole moment Q (Stone, IAEA, INDC(NDS)-0833, 2021). A site's number counts its element's sites in the structure's order.", "The remaining notes are on the crystal's structure and ground state.", "r²SCAN puts the magnetic metals Cr, Fe and Co too low in energy beside many of their compounds, so one that has been made can seem unstable, most of all where that element is among its competing phases.", "r²SCAN can give a metal moments that are too large, or that the real one lacks, and can choose the wrong order."], "caution": "Some of these results are doubtful; see the notes after them.", "values": {"sites": {"Zr1": {"Vzz_1e21_V_per_m2": 1.79, "asymmetry": 0.05, "Vzz_axis": "along c", "isotope": "91Zr", "quadrupole_coupling_size_MHz": 7.62, "highest_NQR_line_MHz": 2.29}, "Zr2": {"Vzz_1e21_V_per_m2": -0.4, "asymmetry": 0.52, "Vzz_axis": "along c", "isotope": "91Zr", "quadrupole_coupling_size_MHz": 1.71, "highest_NQR_line_MHz": 0.488}, "Fe1": {"Vzz_1e21_V_per_m2": -1.79, "asymmetry": 0.13}, "Fe2": {"Vzz_1e21_V_per_m2": -2.46, "asymmetry": 0.92}, "Fe3": {"Vzz_1e21_V_per_m2": 1.87, "asymmetry": 0.01}, "Fe4": {"Vzz_1e21_V_per_m2": 7.24, "asymmetry": 0.69}, "P1": {"Vzz_1e21_V_per_m2": 4.22, "asymmetry": 0.03}, "P2": {"Vzz_1e21_V_per_m2": -2.1, "asymmetry": 0.65}, "P3": {"Vzz_1e21_V_per_m2": -1.51, "asymmetry": 0.99}}}, "structure": {"cell": {"a": 8.845, "c": 3.637}, "sites": [["Zr", "1a", 0, 0, 0], ["Zr", "1d", "1/3", "2/3", 0.5], ["Fe", "3j", 0.0919, 0.3937, 0], ["Fe", "3j", 0.3859, 0.2105, 0], ["Fe", "3k", 0.052, 0.7687, 0.5], ["Fe", "3k", 0.5472, 0.1178, 0.5], ["P", "1e", "2/3", "1/3", 0], ["P", "3j", 0.0845, 0.6385, 0], ["P", "3k", 0.2574, 0.0431, 0.5]], "relaxed_in": "r²SCAN", "starting_structure": "a measured one from the Crystallography Open Database"}, "ground_state": {"method": "r²SCAN", "program": "dft", "energy_above_hull_meV_per_atom": 9, "magnetic_order": "antiferromagnetic", "kind_of_order_is_decided_in_this_method": false}, "notes_on_the_results": {"notes": ["At Fe1, Fe2, Fe3, Fe4, P1, P2 and P3, a coarser mesh of k-points may change the gradient by up to a quarter, or by 0.04 × 10²¹ V/m² where it is small.", "The gradients are those of the magnetic state, whose order, uneven filling of the orbitals or slight distortion can give a site a gradient or an asymmetry that the structure's symmetry forbids. Where it makes a site's atoms differ, the largest is given. Vzz runs from −1.79 to −1.44 at Fe1, from −2.46 to −2.19 at Fe2, from +1.74 to +1.87 at Fe3, from +6.98 to +7.24 at Fe4 and from −1.51 to +1.50 at P3. An NQR line leaves out the hyperfine field of that order, which would split it.", "Where the asymmetry is near 1, Vzz's sign and axis say little.", "The remaining notes are on the crystal's structure and ground state.", "The magnetic order is undecided, since the lowest states are too close to rank with confidence."]}, "run_times": {"this_property": ["r²SCAN single point with electric field gradients, 2 runs (42 atoms, spin-polarised): 4.9 min (108 k-points) and 13 min (210 k-points) on 16 vCPUs (AMD EPYC)."]}}